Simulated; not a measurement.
{"formula": "Ni5Ir", "space_group": "Amm2", "property": "plasma frequency and Fermi velocity", "method": {"name": "r²SCAN", "program": "The DFT code and BoltzTraP2 26.3.1", "known_error": "In our tests on 28 metals, its plasma frequencies missed the measured ones by 13% in the median and were mostly too high, most of all in the magnets Fe and FeSn, at 1.7 and 2.6 times the measured."}, "notes": ["BoltzTraP2 interpolated the bands from 518 irreducible k-points. The sums over the Fermi surface are at 300 K, without spin–orbit coupling. The plasma frequency is Drude's, unscreened. All electrons are taken to have one mean free path λ, which isn't calculated. Correlations that make electrons heavier are left out.", "These are the figures of the magnetic order that is given, and can change much with that order.", "The remaining notes are on the crystal's structure and ground state.", "The magnetic orders were compared without spin–orbit coupling, which is strong on Ir, and can change which is lowest.", "r²SCAN can give a metal moments that are too large, or that the real one lacks, and can choose the wrong order."], "values": {"plasma_frequency_eV": 4.89, "rms_fermi_velocity_1e5_m_per_s": 2.94, "resistivity_times_mean_free_path_1e-16_ohm_m2": 8.06, "lowest_plasma_frequency_eV": 4.21, "highest_plasma_frequency_eV": 5.99, "resistivity_times_mean_free_path_along_best_axis_1e-16_ohm_m2": 5.18, "resistivity_times_mean_free_path_along_worst_axis_1e-16_ohm_m2": 11.8, "spin_polarisation_of_current_percent": 48}, "structure": {"cell": {"a": 4.107, "b": 2.55, "c": 12.996}, "sites": [["Ni", "2a", 0, 0, 0], ["Ni", "2a", 0, 0, 0.3245], ["Ni", "2a", 0, 0, 0.6598], ["Ni", "2b", 0.5, 0, 0.2161], ["Ni", "2b", 0.5, 0, 0.5548], ["Ir", "2b", 0.5, 0, 0.885]], "relaxed_in": "r²SCAN", "starting_structure": "a calculated one from the Alexandria database"}, "ground_state": {"method": "r²SCAN", "program": "dft", "energy_above_hull_meV_per_atom": 61, "magnetic_order": "ferromagnetic"}, "notes_on_the_results": {"notes": ["The plasma frequency is 5.99 eV along b, 4.26 along c and 4.21 along a, with a root mean square of 4.89.", "The resistivity times λ is 5.18 × 10⁻¹⁶ Ω m² along b, 10.6 along a and 11.8 along c, with a harmonic mean of 8.06.", "The mean plasma frequency is 4.21 eV for the majority spin and 2.49 eV for the minority spin, which add in squares. In these sums the two spins have 0.23 and 0.97 states per eV and atom, with root-mean-square velocities of 5.82 and 1.67 × 10⁵ m/s. With one relaxation time, the current's spin polarisation is 48%, in favour of the majority spin.", "The remaining notes are on the crystal's structure and ground state.", "Another structure of this formula, one from Alexandria in space group C2/m, lies 46 meV per atom below the crystal."]}, "run_times": {"this_property": ["r²SCAN single point with band energies, 3 runs (6 atoms, 1,280 k-points, spin-polarised): from 23 s (bands at 320 k-points) to 1.8 min (bands at 518 k-points) on 16 vCPUs, summing to 3.0 min.", "BoltzTraP2, band interpolation and Boltzmann transport, 2 runs (6 atoms, 18 bands): 21 s (190 irreducible k-points) and 24 s (518 irreducible k-points) on 4 vCPUs (AMD EPYC).", "Together these used 50 vCPU-minutes."]}}